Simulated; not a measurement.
{"formula": "BaCo(SeO3)2", "space_group": "Pnma", "property": "electric field gradients and quadrupole couplings", "method": {"name": "r²SCAN+U (U = 2.3 eV on Co)", "program": "dft", "known_error": "In our tests on 74 crystals, none a known magnet or with a U, 83 quadrupole couplings lay typically 10% from the measured ones, but small ones can be far off, and in four salts with nearly degenerate d orbitals Fe's Mössbauer splittings were mostly 1.6 to 3 times too large."}, "notes": ["The gradients are for atoms at rest. Vzz is the tensor's principal value of largest size. A coupling is the size of eQVzz/h, for the isotope's tabulated quadrupole moment Q (Stone, IAEA, INDC(NDS)-0833, 2021). A site's number counts its element's sites in the structure's order.", "The gradients are those of the magnetic state, whose order, uneven filling of the orbitals or slight distortion can give a site a gradient or an asymmetry that the structure's symmetry forbids. Where it makes a site's atoms differ, the largest is given. An NQR line leaves out the hyperfine field of that order, which would split it.", "The remaining notes are on the crystal's structure and ground state.", "In our tests on oxides, the gap in r²SCAN with a U missed measured ones by 0.5 eV on average, and was about as often too wide as too narrow.", "r²SCAN+U can choose the wrong magnetic order, or give one to a crystal that really has none."], "caution": "The crystal's structure or ground state is in some doubt; see the notes after the results.", "structure": {"cell": {"a": 15.088, "b": 5.497, "c": 7.28}, "sites": [["Ba", "4c", 0.1178, 0.25, 0.0759], ["Co", "4c", 0.3754, 0.25, 0.2066], ["Se", "4c", 0.0149, 0.25, 0.6285], ["Se", "4c", 0.2314, 0.25, 0.5323], ["O", "4c", 0.3429, 0.25, 0.4862], ["O", "4c", 0.4065, 0.25, 0.9281], ["O", "8d", 0.0242, 0.0117, 0.7791], ["O", "8d", 0.2262, 0.0094, 0.6789]], "relaxed_in": "r²SCAN+U (U = 2.3 eV on Co)", "starting_structure": "a calculated one from the Materials Project"}, "values": {"sites": {"Ba": {"Vzz_1e21_V_per_m2": 13.6, "asymmetry": 0.13, "isotope": "137Ba", "quadrupole_coupling_size_MHz": 77.5, "highest_NQR_line_MHz": 38.8}, "Co": {"Vzz_1e21_V_per_m2": 9.53, "asymmetry": 0.43, "Vzz_axis": "at 53° to its shortest bond (to O)", "isotope": "59Co", "quadrupole_coupling_size_MHz": 96.7, "highest_NQR_line_MHz": 20.3}, "Se1": {"Vzz_1e21_V_per_m2": -34.1, "asymmetry": 0.14}, "Se2": {"Vzz_1e21_V_per_m2": -34.1, "asymmetry": 0.03}, "O1": {"Vzz_1e21_V_per_m2": 13.8, "asymmetry": 0.04, "isotope": "17O", "quadrupole_coupling_size_MHz": 8.53, "highest_NQR_line_MHz": 2.56}, "O2": {"Vzz_1e21_V_per_m2": 13.7, "asymmetry": 0.01, "isotope": "17O", "quadrupole_coupling_size_MHz": 8.51, "highest_NQR_line_MHz": 2.55}, "O3": {"Vzz_1e21_V_per_m2": 13.3, "asymmetry": 0.11, "isotope": "17O", "quadrupole_coupling_size_MHz": 8.23, "highest_NQR_line_MHz": 2.46}, "O4": {"Vzz_1e21_V_per_m2": 13.7, "asymmetry": 0.12, "isotope": "17O", "quadrupole_coupling_size_MHz": 8.46, "highest_NQR_line_MHz": 2.53}}}, "ground_state": {"method": "r²SCAN+U", "program": "dft", "energy_above_hull_meV_per_atom": 0, "magnetic_order": "antiferromagnetic"}, "notes_on_the_results": {"notes": ["By Löwdin's projections, Co's d orbitals hold 7.22 electrons, and dxy + dx²−y² − (dxz + dyz)/2 − dz² is +0.36, with z along the axis of Vzz. These counts move charge from anions to cations, so they compare only between sites with like neighbours, and to about 0.03 electron. A positive imbalance makes Vzz more positive, but uneven p orbitals, which aren't counted, often outweigh it.", "The remaining notes are on the crystal's structure and ground state.", "The electrons with a U may settle in several states, and this is the lowest that a search found in this cell."]}, "run_times": {"this_property": ["r²SCAN+U single point with electric field gradients (40 atoms, 64 k-points, spin-polarised): 3.0 min on 16 vCPUs (AMD EPYC).", "r²SCAN+U single point (40 atoms, 64 k-points, spin-polarised): 3.6 min on 16 vCPUs (AMD EPYC).", "Together these used 1.8 vCPU-hours."]}}